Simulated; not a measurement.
{"formula": "C6H6N9Na3O3", "space_group": "P-62c", "property": "lattice thermal conductivity", "of": {"temperature_K": 600}, "method": {"name": "the phonons' Boltzmann equation with three-phonon, four-phonon and isotope scattering, and wave-like tunnelling between branches, on forces from r²SCAN+rVV10", "program": "The DFT code, phono3py 4.13 and FourPhonon 1.3, with our own scripts for the force constants", "known_error": "In our tests near 300 K, some in PBEsol, crystals that were too anharmonic for this method or had imaginary modes came out at 0.3 to 4 times the measured value."}, "notes": ["The crystal is taken as perfectly ordered, and any mixing of its elements on one kind of site, as in a solid solution, would usually lower the conductivity, and greatly if their masses differ widely.", "An element's sites are numbered in the order in which the structure lists them.", "Wavevectors q are in the reciprocal axes of the conventional cell.", "The remaining notes are on the crystal's structure and ground state.", "The gap in r²SCAN+rVV10 is typically 20 to 30% too narrow, by our tests."], "caution": "Some of these results are doubtful; see the notes after them.", "values": {"conductivity_W_per_m_K": null}, "structure": {"cell": {"a": 10.169, "c": 6.396}, "sites": [["Na", "6g", 0.4052, 0, 0], ["C", "6h", 0.0615, 0.1485, 0.25], ["C", "6h", 0.1247, 0.7359, 0.25], ["O", "6h", 0.464, 0.2016, 0.25], ["N", "6h", 0.0838, 0.6059, 0.25], ["N", "6h", 0.118, 0.301, 0.25], ["N", "6h", 0.155, 0.0909, 0.25], ["H", "6h", 0.3564, 0.1785, 0.25], ["H", "6h", 0.5228, 0.3112, 0.25]], "relaxed_in": "r²SCAN+rVV10", "starting_structure": "a calculated one from the Materials Project"}, "ground_state": {"method": "r²SCAN+rVV10", "program": "dft", "energy_above_hull_meV_per_atom": 117, "magnetic_order": "none"}, "notes_on_the_results": {"notes": ["The conductivity isn't settled, since the calculation gives its phonons a mean width of 37.9% of their frequencies, counting none as over 100%, which is too wide for the method, whose limit is 8%. That width may be the method's error, since the crystal has stiff bonds, with phonons up to 3760 cm⁻¹, and where such bonds swing, as in a molecular ion, this method can overstate four-phonon scattering. Without four-phonon scattering, whose calculated rates are unsure once they are so high, the mean width would be 5.3%. The fitted force constants give no imaginary phonon.", "The solution itself came to 1.35 W/(m K), as a mean over directions. That and the figures below may be far off, and count as no values. In our tests, crystals that were too anharmonic mostly came out at 0.4 to 0.9 times their measured conductivities, but CuI at 4 times. The force constants were fitted to the forces in 26 randomly displaced supercells, with Born charges found by perturbation theory with r²SCAN.", "By direction, the solution came to 1.81 W/(m K) in the plane of a and b, and 0.43 along c.", "The heat capacity is 2.86 MJ/(m³ K). In displacements as large as classical thermal motion's, the cubic forces are 21% of the harmonic ones. The strongest bonds set that figure, which says little of a loosely held atom. Over all the modes, most of which carry little heat, the phonons' widths are on average 37.9% of their frequencies, and would be 5.3% without four-phonon scattering. Four-phonon collisions make 67% of the scattering of those that carry the heat.", "Half of the heat is carried by phonons below 46 cm⁻¹, and nine tenths below 125, in a spectrum that reaches 3760 and whose widest gap runs from 2267 to 3079. Half is carried by free paths of over 1.5 nm, in modes that hold 0.69% of the heat capacity. Half is carried by phonons that are faster than 2.3 km/s, and half by those that live longer than 0.68 ps. These medians follow whichever modes still carry the heat, so more scattering can raise them. Those figures are of the mean over directions. In the worst one, half of the heat is carried by modes that hold 0.37% of the heat capacity, and the carriers' velocities have a median component that way of 2.1 km/s, and their lifetimes a median of 0.67 ps. In the best, those are 0.27%, 2.0 km/s and 0.70 ps.", "By frequency, in steps of 50 cm⁻¹ from zero, the shares of the heat are 51, 34, 6, 2, 1 and 1%, with 5% above 300. By branch, counted from the lowest at each wavevector, the first 6 carry 21, 29, 18, 5, 8 and 1%, and the other 156 together 18%.", "These are the 8 modes with the largest shares of the heat on this mesh of 63 wavevectors, each with its number of equivalent wavevectors, its frequency, speed and lifetime, and their joint share: branch 3 at q = (0, 0, 1/7), ×2, 33 cm⁻¹, 4.4 km/s, 3.2 ps, 10.9%; branch 2 at q = (1/3, 0, 0), ×6, 42 cm⁻¹, 2.8 km/s, 1.4 ps, 10.8%; branch 2 at q = (1/3, 0, 1/7), ×12, 44 cm⁻¹, 2.6 km/s, 0.78 ps, 8.5%; branch 1 at q = (1/3, 0, 1/7), ×12, 40 cm⁻¹, 3.1 km/s, 0.38 ps, 5.8%; branch 1 at q = (1/3, 0, 0), ×6, 27 cm⁻¹, 2.2 km/s, 1.1 ps, 5.6%; branch 5 at q = (1/3, 0, 0), ×6, 71 cm⁻¹, 3.7 km/s, 0.39 ps, 5.3%; branch 2 at q = (1/3, 0, 2/7), ×12, 58 cm⁻¹, 2.3 km/s, 0.68 ps, 4.2%; branch 4 at q = (1/3, 0, 1/7), ×12, 73 cm⁻¹, 2.4 km/s, 0.35 ps, 3.3%. The modes nearest Γ also stand for the longer waves that the mesh misses, so their shares, and those of the lowest frequencies, depend on the mesh. The four-phonon rates are sampled at random, so the lifetime and share of a mode that is scattered mostly that way can be far off.", "It would be 33% higher without four-phonon scattering, the same with one isotope of each element, and the same by relaxation times. Tunnelling between modes gives 89% of it, or 1.2 W/(m K), which is left out of the shares of the heat above. In grains of 100 nm, whose walls scatter every phonon, it is 1.35 W/(m K), or 100% as much. That includes 1.2 W/(m K) of tunnelling, which was calculated again with the walls' scattering added to the modes' widths. Of the heat in those grains, tunnelling aside, half is carried below 49 cm⁻¹ and nine tenths below 130, and the lowest three branches carry 67%. With tunnelling, the conductivity within such a grain is 1.81 W/(m K) along a, 1.81 along b and 0.42 along c. Tunnelling isn't calculated again for the mean values without four-phonon scattering and with one isotope of each element, but is held at 1.2 W/(m K).", "By the fitted force constants, the lowest optical mode at Γ is 72 cm⁻¹, with 52% of its kinetic energy on Na and 28% on O; and the lowest mode of the waves that double the cell, at M, is 40 cm⁻¹, moving the atoms mostly along c, with 37% of its kinetic energy on N (21% on N1 and 12% on N2), 28% on Na, 18% on O and 15% on C (12% on C2). Under 40 cm⁻¹ the fit can be off by tens of cm⁻¹, and can hide a weak instability. A mode can be low because its atoms are heavy, so these shares needn't show which atom is held most loosely.", "At 600 K its phonons are strongly damped. Heat then also shifts their frequencies, which is left out, and can change the value by a third or more. The widths and the four-phonon share may be too high, and the conductivity too low, since the crystal has stiff bonds, with phonons up to 3760 cm⁻¹, and where such bonds swing, as in a molecular ion, this method can overstate four-phonon scattering. Hydrogen's zero-point motion is large, and its effect on the force constants is left out. In our test, r²SCAN gave LiH 1.5 times its measured conductivity, and NaH 3 times a pressed pellet's.", "A separate calculation of its harmonic spectrum, by frozen waves, found no imaginary mode at its own wavevectors."]}, "run_times": {"this_property": ["Drawing of randomly displaced supercells: 3 s on 4 vCPUs (AMD EPYC).", "r²SCAN+rVV10 single point, 30 runs: from 10 s (162 atoms, 2 k-points) to 41 s (270 atoms, 4 k-points) on 16 vCPUs (AMD EPYC), summing to 9.6 min.", "r²SCAN DFPT permittivity and Born charges with their ground state (54 atoms, 36 k-points, further k-points of its own for the field's response): 22 s on 16 vCPUs (AMD EPYC).", "phono3py and FourPhonon, phonon Boltzmann transport with three-phonon scattering and randomly sampled four-phonon processes, after a fit of force constants to given forces (54 atoms, 63 three-phonon q-points): 6.0 min on 16 vCPUs (AMD EPYC).", "Together these used 4.2 vCPU-hours."]}}